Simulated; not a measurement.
{"fragment": "RuO(Me-amd)", "formula": "RuC4H9N2O", "abbreviations": {"Me-amd": "N,N'-dimethylacetamidinate, C4H9N2"}, "face": "Ru(0001)", "about": "Part of a network of reactions for the thermal atomic layer deposition of Ru on itself. The slab was cut from the crystal at rev-vdW-DF2's lattice (a = 2.711, c = 4.276 Å), and is 6.4 Å thick, with its lowest 50% of atoms held. In rev-vdW-DF2's tests of this slab with Cl, CO and an adatom, a finer k-mesh than the energies' moved an energy of adsorption by up to 0.01 eV (0.5%), a wider cell (where the site was the same) by 0.01 eV (0.6%), and more held layers by 0.07 eV (3.3%), where the percentages are of those energies' mean size.", "method": "Plane-wave PAW DFT. rev-vdW-DF2 made the structures and vibrations, from starts that learned potentials proposed, and r²SCAN+rVV10, optB88-vdW and RPBE are single points on those structures. optB88-vdW is close kin to rev-vdW-DF2, so their agreement shows little, and RPBE has no dispersion, so it binds large fragments too weakly. A star marks what is adsorbed. Each fragment is alone in its cell on a clean face, where a film that grows is crowded and rough. Energies are electronic, with no zero-point energy unless they say so. The slab is Ru64, with its lowest 32 atoms held, in a cell of 1.02 nm² by 25 Å, with a dipole correction. Its k-mesh is 2×2 shifted for structures and 3×3 shifted for energies, which are extrapolated from a Gaussian smearing of 0.2 eV. Each energy had a search for lower electronic states. rev-vdW-DF2's also tested for a magnet, and the other methods have spin only where it found one. Free molecules and solids were relaxed in rev-vdW-DF2 too, in cells and meshes of their own, and each method has one cutoff for them and the slab. Atoms count as bonded within 1.22 times the sum of their covalent radii plus 0.1 Å, and hollows of different stacking aren't told apart. Wavenumbers are with the slab held still, so by the reduced mass the stretch of a bond to one of its atoms is too low, by up to about half where that atom is much the lighter.", "search": "The learned potential PET-MAD relaxed 64 starts, which were made by docking it at random sites. It then tried 32 changes to the lowest. Another learned potential relaxed 96 more starts. DFT relaxed 4 of the proposed structures.", "known_errors": ["Against 9 binding energies of H, O and small molecules on Ru, Rh and Ir, derived from measurements, the mean absolute error was 0.33 eV (29% of the mean size) in rev-vdW-DF2, 0.49 (43%) in r²SCAN+rVV10, 0.33 (29%) in optB88-vdW and 0.29 (25%) in RPBE. In rev-vdW-DF2, all of them were too strong. RPBE's error is mostly that of NH₃ and two alkanes, which it binds too weakly or not at all. In rev-vdW-DF2, 7 differences between them of over 0.2 eV (0.61 on average) were 25% off, and 100% had the right sign. So rev-vdW-DF2 missed our pass mark (0.2 eV and 25%, with differences under 50% off and 85% right in sign). Trends between faces are barely tested. No measured case had a halogen, a precursor or a large ligand, or was on Mo or a compound.", "In all 26 whole reactions that were checked against tabulated enthalpies (of metal halides, carbonyls and RuO₄), all four methods put the way from the gaseous precursor to the film too far uphill, by a mean 1.6 to 1.9 eV a molecule (47% to 57% of the mean size). Their spread doesn't show this error, and how it's shared among the steps is unknown.", "A random 75 early fragments were searched again, about three times as hard and from another seed. In rev-vdW-DF2 that found a state over 0.1 eV lower (3% of a mean formation energy) in 6 of them, by at most 0.8 eV. The larger ones among them had had about 50 to 65 starts on PET-MAD, where later ones have 112."], "first_starts_that_became_something_else_on_PET-MAD": {"Ru(Me-amd)* + O*": 1}, "formation_energy_eV": {"reaction": "Ru(solid) + 4 CH4(g) + 2 NH3(g) + H2O(g) → RuO(Me-amd)* + 7.5 H2(g)", "rev-vdW-DF2": 3.63, "r²SCAN+rVV10": 3.98, "optB88-vdW": 3.47, "RPBE": 6.48, "range": "3.01 eV, 69% of their mean size (0.51 eV without RPBE)", "signs": "agree"}, "in_rev-vdW-DF2": {"bonded": "Ru to 3 Ru; N to 1 Ru; C to 1 Ru; N to 2 Ru; O to 1 Ru", "bonds_to_the_slab_Å": {"Ru1–Ru(s)": [2.3, 2.48, 2.64], "N6–Ru(s)": [2.2], "C7–Ru(s)": [2.19], "N12–Ru(s)": [2.07, 2.15], "O17–Ru(s)": [1.97]}, "own_bonds_Å": {"Ru1–N6": 2.11, "C2–N6": 1.47, "N6–C7": 1.4, "C7–C8": 1.51, "C7–N12": 1.44, "N12–C13": 1.47, "Ru1–O17": 1.86}, "bader_charge_e": -0.89, "bader_charges_e": {"Ru1": 0.56, "C2": 0.3, "N6": -1.03, "C7": 0.6, "C8": 0.01, "N12": -0.98, "C13": 0.31, "O17": -0.84}, "work_function_eV": {"clean": 5.3, "with_it": 4.09}, "d_band_centre_of_the_bonded_atoms_when_clean_eV": -1.46, "largest_move_of_a_slab_atom_Å": 0.25, "wavenumbers_cm-1": "95 105 118 132 155 166 174 201 215 219 240 267 281 310 319 350 375 387 519 544 615 636 754 900 1000 1009 1055 1075 1077 1089 1123 1200 1274 1347 1383 1386 1394 1409 1419 1422 1430 1445 2874 2904 2907 2936 2973 2977 2994 3007 3034", "poses_and_their_eV_above_it_on_the_structures_mesh": [["Ru to 4 Ru; N to 1 Ru (×2); O to 1 Ru", -0.02], ["Ru to 3 Ru; N to 1 Ru; C to 1 Ru; N to 2 Ru; O to 1 Ru", 0.0], ["Ru to 3 Ru; N to 1 Ru; N to 2 Ru; H to 1 Ru; O to 1 Ru", 0.0], ["Ru to 3 Ru; N to 1 Ru (×2)", 0.15]], "structure_Å": "Ru1 0.00 0.00 1.83; C2 2.76 0.49 3.14; H3 2.48 0.62 4.20; H4 3.76 0.93 2.98; H5 2.82 -0.58 2.91; N6 1.74 1.10 2.27; C7 1.71 2.49 2.14; C8 2.55 3.35 3.06; H9 3.61 3.10 3.01; H10 2.44 4.41 2.78; H11 2.22 3.23 4.11; N12 0.43 3.01 1.75; C13 -0.40 3.54 2.84; H14 -1.37 3.88 2.43; H15 -0.60 2.75 3.59; H16 0.08 4.40 3.33; O17 -1.58 -0.95 2.06; Ru(s) 1.10 -0.82 -0.01; Ru(s) -0.39 1.81 0.17; Ru(s) -1.85 -0.78 0.12; Ru(s) 2.35 1.64 0.22; Ru(s) 0.93 4.01 0.00"}, "run_times": ["a search for a fragment's poses with the learned potential PET-MAD (81 atoms): 244 s on 16 vCPUs (AMD EPYC).", "relaxations with a learned potential, and not DFT (81 atoms): 18 s on one shared H100.", "rev-vdW-DF2 relaxation of a slab, 5 runs (64 to 81 atoms): 29 to 267 s each on 16 vCPUs (AMD EPYC).", "rev-vdW-DF2 single point on a slab, with a search for lower electronic states, 4 runs (64 to 81 atoms): 18 to 319 s each on 16 vCPUs (AMD EPYC).", "r²SCAN+rVV10 single point on a slab, with a search for lower electronic states, 2 runs (64 to 81 atoms): 115 to 207 s each on 16 vCPUs (AMD EPYC).", "optB88-vdW single point on a slab, with a search for lower electronic states, 2 runs (64 to 81 atoms): 35 to 50 s each on 16 vCPUs (AMD EPYC).", "RPBE single point on a slab, with a search for lower electronic states, 2 runs (64 to 81 atoms): 31 to 52 s each on 16 vCPUs (AMD EPYC).", "rev-vdW-DF2 force constants of an adsorbate by finite differences in the DFT code, 3 runs (81 atoms): 415 to 488 s each on 16 vCPUs (AMD EPYC)."]}